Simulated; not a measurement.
{"defect": "Sc in place of Hf", "place": "3.2 Å from the electrode's outer plane at interface 1, in the monoclinic HfO₂", "stack": "monoclinic HfO₂(010) between Mo(110) electrodes with 5.6 more O per nm²", "series": ["Sc in place of the oxide's cation, in a stack of monoclinic HfO₂(010) between Mo(110) electrodes with 5.6 more O per nm², by its depth", "Impurities in place of the oxide's cation at interface 1, in a stack of monoclinic HfO₂(010) between Mo(110) electrodes with 5.6 more O per nm², by the element", "Sc in place of the oxide's cation at the interface, for monoclinic HfO₂ between electrodes, by the electrode"], "model": "The clean cell has 255 atoms and an area of 107 Å², with sides of 10.6 and 10.2 Å. It repeats the electrode and the oxide with no vacuum, so it's a shorted capacitor with two interfaces, whose outer planes of metal are 21.5 Å apart. The electrode is 5 atomic planes of bcc Mo(110). It's strained by +2.5% and −1.0% in the plane, to fit the oxide, which has r²SCAN's lattice. The oxide has 6 O atoms beyond its formula for each interface. From interface 1 to 2, its planes of 8 cations have 14, 16, 16, 16, 16, 16, 16 and 14 O atoms before, between and after them. The learned potential PET-MAD annealed its faces from 2200 K, with springs that kept the electrode whole and the layers from mixing. r²SCAN took the lowest of 3 such stacks, tried 14 local disturbances on it (none of the last round lowered it by over 0.06 eV), and relaxed its atoms and period. It is one model, and a real interface has many structures.", "method": "Plane-wave PAW DFT, with waves that fade out about a cutoff of 510 eV and end at 561, a shifted 2×2×1 k-mesh and 0.2 eV of Gaussian smearing, extrapolated to none. The meta-GGA r²SCAN relaxed all the atoms. The screened hybrid HSE06, the meta-GGA LAK and the GGA PBEsol are single points on its structures. Each functional's last run had a search for lower electronic states, and a free spin unless a note says otherwise. A hybrid gives the oxide the widest gap of these, and is the least suited to the metal. The learned potential PET-MAD relaxed 14 starts at this site. r²SCAN relaxed 2 of the resulting forms. Before r²SCAN's lowest form was chosen, another learned potential relaxed 64 distortions of the best so far, and r²SCAN relaxed 1 of the new forms that it gave. The lattice is the clean stack's. Every formation energy includes r²SCAN's step to a 4×4×1 mesh, which is +0.00 eV. The oxide's band edges are its bulk's in the same functional, lined up by the potential at its inner atoms. The cell is neutral, so any charge on the defect comes from the electrodes, whose Fermi level sets it. Every value is for this cell's 9.4 × 10¹³ defects per cm², with no correction to a lone defect. Inside the oxide that density favours smaller charges, lowers a positive defect's levels and raises a negative one's. No value has vibrations or temperature.", "known_errors": "Against 10 measured barriers for electrons, in stacks with stoichiometric interfaces, HSE06 was 1.34 eV off on average (42% of their size), mostly too low. That failed our check, as it did no better between like cases than predicting no change. Against 8 measured barriers for electrons, in stacks with oxidised interfaces, HSE06 was 0.80 eV off on average (25% of their size), mostly too low. That failed our check, as it did no better between like cases than predicting no change. A defect's shift of the barrier had the measured sign in 9 of 9 cases in HSE06, as a median over sites, though 7 of those medians were under 0.1 eV. No formation energy or size of a shift was checked. Where this model's barriers differ from a real gate's, a defect inside the oxide can take another charge there, and its energy differs by about its charge times that. In r²SCAN, doubling the cell's area (at one k-point) lowered the formation energies of charged defects inside the oxide by 0.07 to 0.21 eV in HfO₂ (four cases, averaging 3.5% of their mean size) and by 0.4 to 0.5 eV in SiO₂ (three, 23%). It moved two in amorphous Al₂O₃ by −0.1 and +0.7 eV, the second of which had rebuilt the small cell's glass, and two at an interface by up to 0.06 eV. A harder search, from other random starts, agreed within 0.02 eV in 22 of 23 sampled cases, and lowered one O vacancy in a glass by 1.4 eV (23%). Both used only PET-MAD. Further starts from another learned potential lowered 5 of 50 cases by over 0.1 eV, by a median of 0.4 eV (19%) and up to 4.8, and the method says whether this case had those. No search annealed, so a lower form can still be missed, above all in a glass.", "notes": ["The barrier's shift is this form's, and not the defect's in general. In r²SCAN another form is 0.06 eV higher, and at this cell's density shifts it by +0.02 eV instead of +0.20."], "conventions": "A formation energy exchanges atoms with hcp Sc and hcp Hf. A solid element has its r²SCAN structure and no spin, and a hybrid's energy for a metal is a doubtful zero. Edges and peaks count from the Fermi level, and the near atoms' places from the defect, with z rising through the oxide from interface 1 to 2. The barrier runs from the Fermi level to the oxide's conduction edge. The bands' shift fades towards a far electrode because the two are shorted. The barrier's shift follows that of the bands back to the nearer interface, and a positive one raises the electrode's effective work function. A peak is one in the density of Kohn–Sham states on the oxide's atoms near the defect, between −5 and +2.8 eV, and isn't a charge transition level. An orbital of both spins that lay wholly on those atoms would count as two states.", "the_site_in_the_clean_stack_in_r²SCAN": [{"atom": "Hf91", "bonds_angstrom": ["O 2.04", "O 2.05", "O 2.08", "O 2.15", "O 2.15", "O 2.15", "O 2.27"], "bader_charge": 2.71}], "formation_energy_eV": {"HSE06": -0.21, "LAK": -0.17, "r²SCAN": -0.17, "PBEsol": -0.23}, "electron_barrier_of_the_clean_interface_eV": {"HSE06": 1.72, "LAK": 1.47, "r²SCAN": 1.32, "PBEsol": 1.06}, "shift_of_that_barrier_eV": {"HSE06": 0.23, "LAK": 0.21, "r²SCAN": 0.2, "PBEsol": 0.18}, "agreement_of_the_functionals": {"formation_energy": "the same sign in all, with a spread of 0.06 eV, or 31% of its mean size", "shift_of_the_barrier": "the same sign in all, with a spread of 0.05 eV, or 24% of its mean size"}, "relaxed_structure": {"r²SCAN": {"bonds_angstrom": {"Sc256": {"O247": 2.05, "O79": 2.06, "O107": 2.1, "O95": 2.15, "O101": 2.2, "O83": 2.21, "O97": 2.32}}, "largest_move_of_a_host_atom_angstrom": {"within 5 Å": 0.08, "beyond": 0.05}, "near_atoms_angstrom": {"Sc256": [0.0, 0.0, 0.0], "O247": [1.42, -0.69, -1.3], "O79": [-1.34, -0.88, -1.3], "O107": [-1.05, 1.19, 1.38], "O95": [1.63, 1.16, 0.77], "O101": [1.25, -1.37, 1.18], "O83": [0.23, 1.66, -1.44], "O97": [-1.46, -1.37, 1.16], "Hf87": [1.7, 2.76, -0.42], "Hf85": [2.45, -2.2, -0.42], "Hf111": [2.63, 0.05, 2.13], "Hf110": [-2.63, 0.06, 2.13], "Hf113": [-0.06, -2.18, 2.6], "Hf84": [-2.67, -2.14, -0.44], "O248": [0.69, -3.28, -1.06], "Mo61": [1.26, -0.68, -3.26], "Mo65": [-1.03, 1.5, -3.13]}}}, "other_minima_without_the_electronic_search": {"r²SCAN": [{"eV_higher": 0.06, "bonded_to": "six O"}]}, "electrons": {"HSE06": {"oxide_edges_nearest_the_defect_in_the_clean_stack_eV": {"valence": -3.97, "conduction": 1.71}, "those_edges_as_the_layer_of_defects_shifts_them_eV": {"valence": -3.83, "conduction": 1.85}, "peaks_that_it_adds_in_that_gap": "none found", "bader_electrons_gained_by_the_electrode": -0.38, "bader_charges": {"Sc256": 2.17, "O247": -1.26, "O79": -1.29, "O107": -1.38, "O95": -1.34, "O101": -1.39, "O83": -1.3}, "their_changes_from_the_clean_stack": {"O247": 0.03, "O79": 0.02, "O107": 0.01, "O95": 0.01, "O101": 0.0, "O83": 0.02}, "spin_on_the_near_atoms_muB": 0.0, "shift_of_the_oxide's_bands_eV_by_distance_from_that_interface": {"5 Å": 0.14, "8 Å": 0.14, "11 Å": 0.11, "14 Å": 0.07, "17 Å": 0.03}}, "LAK": {"oxide_edges_nearest_the_defect_in_the_clean_stack_eV": {"valence": -3.34, "conduction": 1.46}, "those_edges_as_the_layer_of_defects_shifts_them_eV": {"valence": -3.22, "conduction": 1.59}, "peaks_that_it_adds_in_that_gap": "none found", "bader_electrons_gained_by_the_electrode": -0.39, "bader_charges": {"Sc256": 2.15, "O247": -1.27, "O79": -1.29, "O107": -1.38, "O95": -1.34, "O101": -1.39, "O83": -1.3}, "their_changes_from_the_clean_stack": {"O247": 0.03, "O79": 0.03, "O107": 0.01, "O95": 0.02, "O101": 0.01, "O83": 0.02}, "spin_on_the_near_atoms_muB": 0.0, "shift_of_the_oxide's_bands_eV_by_distance_from_that_interface": {"5 Å": 0.13, "8 Å": 0.13, "11 Å": 0.1, "14 Å": 0.06, "17 Å": 0.03}}, "r²SCAN": {"oxide_edges_nearest_the_defect_in_the_clean_stack_eV": {"valence": -3.27, "conduction": 1.31}, "those_edges_as_the_layer_of_defects_shifts_them_eV": {"valence": -3.15, "conduction": 1.43}, "peaks_that_it_adds_in_that_gap": "none found", "bader_electrons_gained_by_the_electrode": -0.37, "bader_charges": {"Sc256": 2.12, "O247": -1.24, "O79": -1.26, "O107": -1.35, "O95": -1.31, "O101": -1.37, "O83": -1.27}, "their_changes_from_the_clean_stack": {"O247": 0.03, "O79": 0.03, "O107": 0.01, "O95": 0.02, "O101": 0.0, "O83": 0.02}, "spin_on_the_near_atoms_muB": 0.0, "shift_of_the_oxide's_bands_eV_by_distance_from_that_interface": {"5 Å": 0.13, "8 Å": 0.13, "11 Å": 0.09, "14 Å": 0.06, "17 Å": 0.03}}, "PBEsol": {"oxide_edges_nearest_the_defect_in_the_clean_stack_eV": {"valence": -2.92, "conduction": 1.05}, "those_edges_as_the_layer_of_defects_shifts_them_eV": {"valence": -2.82, "conduction": 1.16}, "peaks_that_it_adds_in_that_gap": "none found", "bader_electrons_gained_by_the_electrode": -0.33, "bader_charges": {"Sc256": 2.03, "O247": -1.18, "O79": -1.21, "O107": -1.29, "O95": -1.25, "O101": -1.31, "O83": -1.21}, "their_changes_from_the_clean_stack": {"O247": 0.03, "O79": 0.03, "O107": 0.01, "O95": 0.02, "O101": 0.0, "O83": 0.02}, "spin_on_the_near_atoms_muB": 0.0, "shift_of_the_oxide's_bands_eV_by_distance_from_that_interface": {"5 Å": 0.11, "8 Å": 0.11, "11 Å": 0.08, "14 Å": 0.05, "17 Å": 0.03}}}, "run_times": ["search of the defect's forms with the learned potential PET-MAD (255 atoms): 158 s on 16 vCPUs (Intel Xeon).", "relaxation with r²SCAN, 4 runs (255 atoms): 154 to 677 s each on 16 vCPUs (AMD EPYC, Intel Xeon, Intel Xeon 6975P-C).", "single point with r²SCAN, 4 runs (255 atoms): 282 to 1,104 s each on 32 vCPUs (AMD EPYC, Intel Xeon).", "relaxations with a learned potential, and not DFT (255 atoms): 8 s on one shared H100.", "single point with HSE06, 2 runs (255 atoms): 227 to 253 s each on one H100.", "run in the DFT code that needed a larger machine (255 atoms): 3,142 s on 60 vCPUs (AMD EPYC).", "single point with LAK, 2 runs (255 atoms): 1,403 to 1,455 s each on 32 vCPUs (AMD EPYC).", "single point with PBEsol, 2 runs (255 atoms): 464 to 484 s each on 32 vCPUs (AMD EPYC)."]}